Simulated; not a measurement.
{"title": "A matched pair for the selective deposition of Ru: Ru(tmm)(CO)₃, with BuCHCH₂ as the inhibitor, on Cu(111) and on SiOCH", "precursor": "Ru(tmm)(CO)₃ [tricarbonyl(trimethylenemethane)ruthenium]", "inhibitor": "BuCHCH₂ [1-hexene]", "series": ["Selective deposition: Ru(tmm)(CO)₃ [tricarbonyl(trimethylenemethane)ruthenium], after each inhibitor, on two surfaces. The first is bare Cu(111), and the second is methylated amorphous SiO₂ (a model of SiOCH), with 2.8 Si–CH₃ and 1.4 OH per nm²"], "method": "Plane-wave PAW DFT, on periodic slabs. Learned potentials quenched any glass and proposed the poses and paths, and r²SCAN+rVV10 refined the lowest, so it gives the structures, bond lengths and charges. The other functionals' energies are single points on those structures, with hybrids only where the slab has a gap. A lower pose or path may exist, and only a few sorts of first reaction were searched. On a layer those were up to three sorts at what is left of the surface, and one attack on the inhibitor.", "known_errors": "Such calculations failed our test of whether they predict a measured selectivity. A kinetic rule, which we fixed beforehand, turned their energies into a call of growth on one surface, on the other, or with no selectivity. It was right for 22 of 50 published cases (44%), where always saying “no selectivity” is right for 25. Of the 25 selective cases it got 6 and had 3 backwards, and it called 9 of the other 25 selective. Where all the functionals agreed it was right for 19 of 38. On 24 further cases it got 11, as does that same guess. This tests the slabs, the energies and that rule together, and says nothing of any one energy's accuracy. The simpler comparisons of rates that are given here weren't tested themselves, and neither they nor the methods' agreement should be read as a forecast of whether or where a film grows. Each surface is one small, ideal patch, which is taken to stay as it is. A rate is that of the most reactive site that was found, however scarce, so a face with few such sites can seem as reactive as one with many. Steps, grain boundaries, dirt, later reactions, the precursor's decomposition in the gas and the growth of nuclei are left out, so a ratio of first steps' rates isn't a film's selectivity. This method's transition states missed our check against measurements: r²SCAN+rVV10 put 18 of 19, mostly of small molecules on silicon and metals, lower against the gas than experiments do, and was off by 0.38 eV on average (76% of their mean size, or 3.7 decades in a rate at 250 °C), and rev-vdW-DF2 by 0.30 eV (59%). A second check judged r²SCAN+rVV10's mean errors by pass marks that we fixed beforehand. Its measurements are mostly of small molecules, and its desorptions mostly of weakly bound ones, near 200 K. The 55 free-energy barriers to desorption from metals were 22% off, mostly too high, which passes, but is no better than guessing one value for all (rev-vdW-DF2 was 30% off, mostly too low, and misses). Without Au and Ag r²SCAN+rVV10's error is 32%, which would miss. The 31 on bare oxides and graphite were 18% off, which passes (rev-vdW-DF2 was 29% off, and misses). The 20 prefactors of desorption were 1.5 decades off, mostly too high, which only just passes, but is no better than guessing one value for all. The 16 free-energy barriers to a first reaction on metals were 26% off, mostly too low, which misses (rev-vdW-DF2 was 26% off, mostly too low, and misses). The 14 free-energy barriers to a layer's decomposition on metals were 51% off, mostly too high, which misses, and is no better than guessing one value for all (rev-vdW-DF2 was 50% off, and misses). The worst was four times too high, in a perfect layer that left its fragments no free site, and 3 more layers gave no value. The 10 chances that a precursor reacts at a collision were 4.2 decades off, too high in 8, which misses, and is no better than guessing one value for all (rev-vdW-DF2 was 4.0 decades off, too high in 8, and misses). About half of those references are our estimates from the dose that saturates a face, whereas the calculation is for its best site. The 12 chances that H₂ or CH₄ reacts at a collision with a metal were 1.6 decades off, too high in 12, which passes (rev-vdW-DF2 was 1.0 decades off, too high in 10, and passes). The 43 full layers' densities were 27% off, which misses. On metals the outcome was right for 42 of 43 molecules that react on heating, and 18 of 27 that leave whole, which misses. Another 5 of its slowest cases hadn't ended. No rate was checked for a precursor of Mo, Ru or Hf, on a native oxide, or for any precursor on a layer. The SiOCH slab may not be in its lowest form. ", "definitions": "Energies are electronic ones, in eV, with no zero-point term. A binding energy, a top and a reaction energy count from the surface and the molecule apart, and are negative where they lie lower. A reaction's top is its highest saddle, or what stands in for one, and its products may lie higher still. Its barrier is that top above the whole molecule's bound state, as it's given. No barrier was searched between that state and the gas or a path's start, so the desorption barrier is taken as the binding's size. A reaction's values are those of the site where its path was followed, and its product may lie lower at another. A table of the fastest reaction's rates takes each method's own fastest at each temperature. But on a layer each reaction's way in from the gas was followed too, and gives the top where it's the harder step. A star marks what is bound to the surface, and ·H a molecule or ligand that has taken up a hydrogen.", "rates": {"about": "Rates are by transition-state theory, from each named method's energies on r²SCAN+rVV10's structures, with a value for each temperature. The spread is the range of the methods' logarithms. rev-vdW-DF2 and optB88-vdW are close kin, so their agreement shows little. Gases are ideal, with their translation, rigid rotation, symmetry number and spin. Calculated vibrations are r²SCAN+rVV10's harmonic ones, of the whole molecule and of the surface's light atoms that it engages. A small imaginary one counts as real, and any under 50 cm⁻¹ is raised to that. Estimated vibrations come from a rule of ours, which turns a gas's rigid motions into soft vibrations and is fitted to calculated ones, so their prefactors are only typical ones. On 919 calculated states, most of them outside that fit, it misses the free energy's thermal part by 12% on average (about 13-fold in a rate at 280 °C), and by far more with bulky ligands, so it's shifted to match a like calculated state where there is one. For a bulky precursor that is bonded or reacting on an insulator's layer, that shift instead comes from fits of ours to how tightly its structure is held, made on about 4,000 calculated states. With each face left out in turn, they miss those states' thermal part by 5% on average (about threefold in a rate at 250 °C). They're less sure in the most crowded states, and at a top that is no saddle. On a conductor's layer the same fits are used, and are less sure, since they were made on insulators. They're corrected there by half of their mean miss on the clean face, for that precursor or else for others. Every site is taken to cover 0.2 nm², to match the calculated one, to ignore its neighbours and to trap each molecule that strikes it while it's empty. Desorption follows from that by detailed balance. “At once” marks a constant over kT/h, about 10¹³ s⁻¹, where this theory fails and no spread is given. A reaction's rate is how fast an unreacted site is converted for good, if that were its only reaction. A product can fall back until its by-product leaves, or until a further step uses it up, which is assumed to take a second. Only the time that a site spends unreacted is counted, unless a reaction's note says otherwise, so a rate can exceed that step's. An H atom that splits off an arriving molecule on a metal is assumed not to return. The rate includes the wait for a molecule, so it can't exceed the collisions, and methods that all reach that limit may still differ on the barrier. Tunnelling, other conformers and a weakly bound molecule's free gliding are left out, so the spread isn't the whole error. These are single steps on an ideal face, and not rates of growth.", "celsius": [150, 250, 350], "pressures_Pa": {"precursor": 10, "inhibitor": 100}}, "surfaces": {"Cu(111)": {"is": "bare Cu(111)", "work_function_eV": {"r²SCAN+rVV10": 4.93}}, "SiOCH": {"is": "methylated amorphous SiO₂ (a model of SiOCH), with 2.8 Si–CH₃ and 1.4 OH per nm²", "note": "This is one patch of 1.5 nm² of one glass, whose sites differ from each other and from other patches'. It has strained small rings, and hollows about 5 Å deep. Its methyls are all on top, where a real low-k film also has them inside, and often pores.", "slab's_band_edges_from_the_vacuum_eV": {"r²SCAN+rVV10": {"highest_filled": -7.73, "lowest_empty": -1.43}, "HSE06-D3(BJ)": {"highest_filled": -8.57, "lowest_empty": -1.24}}}}, "precursor_on_the_clean_surfaces": {"Cu(111)": {"cell": "0.88 nm², 64 atoms before the gas, 4×4 k-points and 540 eV", "doubts": ["Some of these results are doubtful; see the notes after them."], "whole_molecule": {"held_by": "3 bonds between its C and the face's Cu and 3 bonds between its Ru and the face's Cu", "shortest_distances_Å": {"its C to the face's Cu": 1.97, "its Ru to the face's Cu": 2.8}, "its_most_stretched_bond": "Ru–C, by 7%", "bader_charge_of_the_bound_molecule_e": -0.49, "binding_energy_eV": {"r²SCAN+rVV10": -0.74, "rev-vdW-DF2": -0.19, "optB88-vdW": -0.2, "spread": "0.55 eV (74%)"}, "vibrations": "calculated", "desorption": {"log10_prefactor_per_second_at_250_C": 18.4, "log10_rate_constant_per_second": {"r²SCAN+rVV10": [10.4, 11.9, 12.9], "rev-vdW-DF2": ["at once", "at once", "at once"], "optB88-vdW": ["at once", "at once", "at once"]}}}, "fastest_reaction_by_r²SCAN+rVV10_at_250_C": {"equation": "Ru(tmm)(CO)₃ → Ru(tmm)(CO)₂* + CO*", "doubts": ["Its top is the highest structure on the lowest way through all that DFT's search calculated, and may be no true saddle.", "Some of these results are doubtful; see the notes after them."], "sort": "scission of its Ru–CO bond", "lengths_at_its_top_Å": {"Ru–C, parting": 2.1}, "bader_charge_of_the_gas's_atoms_at_its_end_e": -0.65, "reaction_energy_eV": {"r²SCAN+rVV10": -1.67, "rev-vdW-DF2": -1.08, "optB88-vdW": -1.12, "spread": "0.59 eV (35%)"}, "vibrations": "calculated", "log10_prefactor_per_second_at_250_C": 13.4, "notes_on_the_results": {"doubts": ["An approximate top stands in for its transition state, so its rate is rough. By r²SCAN+rVV10 at 250 °C its product mostly falls back, so its rate rests on the assumed further step, and would be higher if that is quicker, as when its parts move apart on the metal or one of them desorbs."]}}, "other_reactions": [{"equation": "Ru(tmm)(CO)₃ → Ru(CO)₃* + tmm*", "doubts": ["Some of these results are doubtful; see the notes after them."], "r²SCAN+rVV10": {"reaction_energy_eV": -1.66}, "notes_on_the_results": {"doubts": ["At 250 °C its product mostly falls back.", "One of its bonds parts where no saddle was located, so its saddle is that of another stage.", "Its saddle is very loose, or another motion's.", "On its path the molecule comes near its periodic image, so the values include that contact."]}}, {"equation": "Ru(tmm)(CO)₃ → C₇H₅O₃Ru* + H*, by C–H scission", "r²SCAN+rVV10": {"reaction_energy_eV": -0.54}}], "notes_on_the_results": {"doubts": ["The lowest pose, at -1.38 eV in r²SCAN+rVV10, has one of the molecule's own bonds open. It isn't taken as the bound molecule, as a reaction's path opens such a bond on its way. That can be easy, and a molecule that settles in that pose is held more firmly, and may face higher barriers, than is given."]}}, "SiOCH": {"cell": "1.45 nm², 109 atoms before the gas, 1×1 k-points and 540 eV", "whole_molecule": {"held_by": "1 hydrogen bond between its O and the face's H", "shortest_distances_Å": {"its O to the face's H": 2.1}, "bader_charge_of_the_bound_molecule_e": 0.0, "binding_energy_eV": {"r²SCAN+rVV10": -0.62, "rev-vdW-DF2": -0.55, "optB88-vdW": -0.78, "HSE06-D3(BJ)": -0.7, "ωB97M-V": -0.64, "spread": "0.23 eV (37%)"}, "vibrations": "calculated", "desorption": {"log10_prefactor_per_second_at_250_C": 17.4, "log10_rate_constant_per_second": {"r²SCAN+rVV10": [12.6, "at once"], "rev-vdW-DF2": [12.3, "at once", "at once"], "optB88-vdW": [9.5, 11.0, 12.0], "HSE06-D3(BJ)": [10.5, 11.8, 12.7], "ωB97M-V": [11.2, 12.4, "at once"]}}}, "fastest_reaction_by_r²SCAN+rVV10_at_250_C": {"equation": "O–H* + Ru(tmm)(CO)₃ → O–Ru(CO)₃(tmm·H)*", "doubts": ["Some of these results are doubtful; see the notes after them."], "sort": "addition of the face's O–H to its tmm ligand and its Ru", "lengths_at_its_top_Å": {"O–H, parting": 0.99, "H–C, forming": 1.87, "Ru–O, forming": 2.7}, "bader_charge_of_the_gas's_atoms_at_its_end_e": 0.73, "reaction_energy_eV": {"r²SCAN+rVV10": -0.94, "rev-vdW-DF2": -0.77, "optB88-vdW": -1.09, "HSE06-D3(BJ)": -0.95, "ωB97M-V": -1.05, "spread": "0.32 eV (34%)"}, "vibrations": "calculated", "log10_prefactor_per_second_at_250_C": 13.0, "notes_on_the_results": {"doubts": ["By r²SCAN+rVV10 at 250 °C its product mostly falls back, so its rate rests on the assumed further step, and would be higher if that is quicker.", "Its saddle is very loose, or another motion's.", "Its reaction energy is that of a lower form of the product, to which no way was calculated."]}}, "other_reactions": [{"equation": "Ru(tmm)(CO)₃ → Ru(tmm)(CO)₂* + CO", "r²SCAN+rVV10": {"reaction_energy_with_the_by_product_in_the_gas_eV": 1.17}}]}}, "inhibitor_on_the_clean_surfaces": {"Cu(111)": {"cell": "0.88 nm², 64 atoms before the gas, 4×4 k-points and 510 eV", "whole_molecule": {"held_by": "1 bond between its C and the face's Cu", "shortest_distances_Å": {"its C to the face's Cu": 2.31}, "bader_charge_of_the_bound_molecule_e": -0.02, "binding_energy_eV": {"r²SCAN+rVV10": -0.95, "rev-vdW-DF2": -0.65, "optB88-vdW": -0.75, "spread": "0.30 eV (32%)"}, "vibrations": "calculated", "desorption": {"log10_prefactor_per_second_at_250_C": 17.5, "log10_rate_constant_per_second": {"r²SCAN+rVV10": [6.8, 8.9, 10.2], "rev-vdW-DF2": [10.4, 11.8, 12.7], "optB88-vdW": [9.2, 10.8, 11.9], "spread": [3.6, 2.9, 2.5]}}}, "fastest_reaction_by_r²SCAN+rVV10_at_250_C": {"equation": "BuCHCH₂ → C₆H₁₁* + H*, by C–H scission", "doubts": ["Some of these results are doubtful; see the notes after them."], "sort": "scission of one of its C–H bonds", "lengths_at_its_top_Å": {"C–H, parting": 1.63}, "bader_charge_of_the_gas's_atoms_at_its_end_e": -0.58, "reaction_energy_eV": {"r²SCAN+rVV10": -0.73, "rev-vdW-DF2": -0.26, "optB88-vdW": -0.25, "spread": "0.48 eV (66%)"}, "vibrations": "calculated", "log10_prefactor_per_second_at_250_C": 12.7, "notes_on_the_results": {"doubts": ["By r²SCAN+rVV10 at 250 °C its H could return within a second, so its rate holds only if that H is carried off.", "Its reaction energy is that of a lower form of the product, to which no way was calculated."]}}}, "SiOCH": {"cell": "1.45 nm², 109 atoms before the gas, 1×1 k-points and 540 eV", "whole_molecule": {"held_by": "no bond or hydrogen bond, going by distances", "shortest_distances_Å": {"its C to the face's H": 2.2}, "bader_charge_of_the_bound_molecule_e": 0.03, "binding_energy_eV": {"r²SCAN+rVV10": -0.67, "rev-vdW-DF2": -0.63, "optB88-vdW": -0.86, "HSE06-D3(BJ)": -0.76, "ωB97M-V": -0.7, "spread": "0.23 eV (34%)"}, "vibrations": "calculated", "desorption": {"log10_prefactor_per_second_at_250_C": 17.1, "log10_rate_constant_per_second": {"r²SCAN+rVV10": [10.5, 11.7, 12.6], "rev-vdW-DF2": [10.8, 12.0, 12.8], "optB88-vdW": [8.1, 9.9, 11.0], "HSE06-D3(BJ)": [9.3, 10.8, 11.8], "ωB97M-V": [10.0, 12.3]}}}, "fastest_reaction_by_r²SCAN+rVV10_at_250_C": {"equation": "O–H* + BuCHCH₂ → O–(BuCHCH₂·H)*", "sort": "addition of the face's O–H across its C=C bond", "lengths_at_its_top_Å": {"O–H, parting": 1.57, "H–C, forming": 1.19, "C–O, forming": 2.27}, "bader_charge_of_the_gas's_atoms_at_its_end_e": 0.64, "reaction_energy_eV": {"r²SCAN+rVV10": -1.15, "rev-vdW-DF2": -1.04, "optB88-vdW": -1.26, "HSE06-D3(BJ)": -1.22, "ωB97M-V": -1.18, "spread": "0.22 eV (19%)"}, "vibrations": "calculated", "log10_prefactor_per_second_at_250_C": 11.6}, "other_reactions": [{"equation": "BuCHCH₂ → C₆H₁₂(CH₃)*, with what it took from the face in brackets", "r²SCAN+rVV10": {"reaction_energy_eV": -1.14}}]}}, "inhibitor_layers": {"Cu(111)": {"form": "a layer of C₆H₁₁ from BuCHCH₂, held by C–Cu bonds (BuCHCH₂ → C₆H₁₁* + ½ H₂)", "molecules_in_the_cell": 4, "molecules_per_nm2": 2.7, "height_Å": 6.0, "bonds_to_the_face": {"C–Cu": {"for_each_molecule": 2.0, "mean_Å": 2.12}}, "share_of_the_face_hidden_from_above": 0.89, "widest_opening_from_above_Å": 2.5, "widest_opening_with_one_missing_Å": 5.1, "energy_of_adding_the_first_eV": {"rev-vdW-DF2": -0.03, "optB88-vdW": -0.07}, "notes_on_the_results": {"doubts": ["At 200 °C, with the inhibitor at 100 Pa and what it gives off at 0.1 Pa, this layer's free energy is about 1.0 eV a cell above that of the clean face, by r²SCAN+rVV10 and a lone molecule's thermal terms. So it would fill only with more of the inhibitor, or less of that gas."]}}, "SiOCH": {"no_layer": "No layer was built, since by r²SCAN+rVV10 the whole molecule leaves within a second even at 100 °C, and no reaction that was found would leave a lasting product within an hour at 1 kPa and up to 400 °C."}}, "precursor_on_a_full_layer": {"Cu(111)": {"note": "These take the layer as given, though r²SCAN+rVV10 doesn't show it to stay at 350 °C.", "cell": "1.48 nm², with 176 atoms in the slab and its layer, 2×2 k-points and a cutoff of 540 eV", "not_searched": ["No attack on the inhibitor was searched, since none of the usual sorts suits it and this precursor.", "The clean face's reaction Ru(tmm)(CO)₃ → C₇H₅O₃Ru* + H*, by C–H scission wasn't searched here.", "The products of scission of its Ru–tmm bond didn't keep their bonds as DFT relaxed them."], "whole_molecule": {"held_by": "no bond or hydrogen bond, going by distances", "shortest_distances_Å": {"its O to the face's Cu": 3.33}, "height_of_its_Ru_above_the_undisturbed_layer's_highest_heavy_atom_Å": 0.9, "bader_charge_of_the_bound_molecule_e": -0.03, "binding_energy_eV": {"r²SCAN+rVV10": -0.75, "rev-vdW-DF2": -0.63, "optB88-vdW": -0.91, "spread": "0.28 eV (37%)"}, "vibrations": "estimated", "desorption": {"log10_prefactor_per_second_at_250_C": 17.6, "log10_rate_constant_per_second": {"r²SCAN+rVV10": [9.9, 12.4], "rev-vdW-DF2": [11.3, 12.5, "at once"], "optB88-vdW": [8.0, 9.8, 11.1]}}}}}, "precursor_on_a_layer_with_one_molecule_missing": {"Cu(111)": {"note": "These take the layer as given, though r²SCAN+rVV10 doesn't show it to stay at 350 °C.", "cell": "1.48 nm², with 159 atoms in the slab and its layer, 2×2 k-points and a cutoff of 540 eV", "doubts": ["Some of these results are doubtful; see the notes after them."], "not_searched": ["No further reaction was searched, since in the learned potential the precursor reacts freely with the face itself."], "whole_molecule": {"held_by": "bonding of its C to the face's Cu and bonding of its Ru to the face's Cu", "shortest_distances_Å": {"its C to the face's Cu": 2.06}, "height_of_its_Ru_above_the_undisturbed_layer's_highest_heavy_atom_Å": -2.6, "bader_charge_of_the_bound_molecule_e": -0.85, "binding_energy_eV": {"r²SCAN+rVV10": -1.08, "rev-vdW-DF2": -0.45, "optB88-vdW": -0.54, "spread": "0.63 eV (58%)"}, "vibrations": "estimated", "desorption": {"log10_prefactor_per_second_at_250_C": 18.7, "log10_rate_constant_per_second": {"r²SCAN+rVV10": [6.7, 9.0, 10.5], "rev-vdW-DF2": ["at once", "at once", "at once"], "optB88-vdW": ["at once", "at once", "at once"]}}}, "fastest_reaction_by_r²SCAN+rVV10_at_250_C": {"equation": "Ru(tmm)(CO)₃ → Ru(tmm)(CO)₂* + CO*", "doubts": ["Some of these results are doubtful; see the notes after them."], "sort": "scission of its Ru–CO bond", "lengths_at_its_top_Å": {"Ru–C, parting": 2.3}, "reaction_energy_eV": {"r²SCAN+rVV10": -1.63, "rev-vdW-DF2": -1.08, "optB88-vdW": -1.23, "spread": "0.55 eV (34%)"}, "vibrations": "estimated", "log10_prefactor_per_second_at_250_C": 12.9, "notes_on_the_results": {"doubts": ["By r²SCAN+rVV10 at 250 °C its product mostly falls back, so its rate rests on the assumed further step, and would be higher if that is quicker, as when its parts move apart on the metal or one of them desorbs.", "Its saddle wasn't followed down to the reactants and the products.", "The search moved inhibitors by up to 2.6 Å across the face, and the energies include that. No barrier to those moves was calculated, so the layer may block more than this shows."]}}, "notes_on_the_results": {"doubts": ["The search moved inhibitors by up to 2.5 Å across the face, and the energies include that. No barrier to those moves was calculated, so the layer may block more than this shows."]}}}, "comparison": {"about": "These are calculated steps on ideal slabs, and no forecast of whether or where a film grows, even where the methods agree. A rule that we built on such steps called 22 of 50 published cases of selective deposition rightly (44%), where always saying “no selectivity” gets 25. What follows comes from the same states as the rates above. The precursor's uptake is how often an empty site gains it for at least a second. Where the bound molecule stays that long, every collision is assumed to count, less any that a calculated saddle before that state turns back. Otherwise it's the collisions times the chance of its likeliest reaction that leaves its central atom there. It has a range where a product can fall back or carry that atom off, or where the whole molecule, if it ignored its neighbours, would fill most sites but leaves within a second, as the further step that uses that state up takes a second or no time. Where r²SCAN+rVV10 has a by-product leave within that second, its calculated exit is the further step, and gives no range. By our own criterion the inhibitor stays where a lone molecule takes the layer's form within 100 s at 100 Pa, and then can't return to the gas within a second. A form that loses an H to a metal, or an acidic one to a bare metallic nitride's N or a metal's adsorbed O (whose hop to the metal is assumed), stays instead unless it's over 0.2 eV uphill in free energy, with that H adsorbed or gone as H₂ at 0.1 Pa, and always where we lack the H's energy. The layer is then taken to be complete, unless heat removes one of its molecules, or takes one over the top of a scission on a metal (other than a β hydrogen's), within a second, which may only thin it, and the precursor then has no rate. Nor has it where a form that wouldn't last crosses such a top, or loses one of two fragments other than H, sooner than it returns to the gas. Otherwise, where no form stays the surface is taken to be clean, though a few molecules may still break there, and where only another form does, whose layer wasn't calculated, the precursor has no rate. A layer is full by our own cut-off on what a further molecule gains, and a missing molecule's site is as it was before the inhibitor came. Further bonds, cross-links and reactions of a molecule's leftover ligands are left out, and only a few sorts of loss were searched. A form that has given off a by-product is assumed not to return, though on a hydroxylated oxide it might, by taking a neighbouring OH's proton.", "the_inhibitor's_fate": {"Cu(111)": {"note": "These leave out its decomposition, which has no calculated rate.", "r²SCAN+rVV10": ["stays only if its by-product can't return", "stays only if its by-product can't return", "doesn't stay"], "rev-vdW-DF2": ["doesn't stay", "doesn't stay", "doesn't stay"], "optB88-vdW": ["doesn't stay", "doesn't stay", "doesn't stay"]}, "SiOCH": {"r²SCAN+rVV10": ["reacts too slowly to stay", "reacts too slowly to stay", "reacts too slowly to stay"], "rev-vdW-DF2": ["reacts too slowly to stay", "reacts too slowly to stay", "reacts too slowly to stay"], "optB88-vdW": ["reacts too slowly to stay", "reacts too slowly to stay", "reacts too slowly to stay"], "HSE06-D3(BJ)": ["reacts too slowly to stay", "reacts too slowly to stay", "reacts too slowly to stay"], "ωB97M-V": ["reacts too slowly to stay", "reacts too slowly to stay", "reacts too slowly to stay"]}}, "log10_of_the_precursor's_uptake_on_Cu(111)_over_that_on_SiOCH": {"without the inhibitor": {"r²SCAN+rVV10": [10.9, "8.8 to 10.2", "5.8 to 11.0"], "rev-vdW-DF2": [6.0, "2.7 to 7.3", "0.8 to 8.3"], "optB88-vdW": ["3.1 to 5.0", "0.7 to 5.3", "-1.4 to 6.6"], "spread": [7.8, 8.1, 7.2]}}, "at_250_C": {"the inhibitor": "By r²SCAN+rVV10, on Cu(111) the inhibitor stays only if its by-product can't return, and on SiOCH it reacts too slowly to stay. On Cu(111) the layer's form lasts only if the H that it loses is carried off. On Cu(111) the full layer's free energy is about 1.3 eV a cell above that of the clean face, with its by-product at 0.1 Pa, so it may not fill. On Cu(111) no rate is given for the layer's loss by heat or H₂. By rev-vdW-DF2 and optB88-vdW, on Cu(111) it doesn't stay.", "without the inhibitor": "By r²SCAN+rVV10, on Cu(111) the precursor is taken up by reacting (Ru(tmm)(CO)₃ → Ru(tmm)(CO)₂* + CO*), at very roughly 10^3 s⁻¹, or at about 10^4 s⁻¹ if the product of another path (Ru(tmm)(CO)₃ → Ru(CO)₃* + tmm*), which can fall back, is used up at once. On Cu(111) the top is approximate, so the rate is rough. On SiOCH the precursor is taken up by reacting (O–H* + Ru(tmm)(CO)₃ → O–Ru(CO)₃(tmm·H)*), at about 10^-6 s⁻¹. On SiOCH that reaction may have an easier way than the one that is given, so the rate may be too low. Its calculated uptake is at least tenfold faster on Cu(111) by r²SCAN+rVV10 and rev-vdW-DF2, but left undecided between the two by optB88-vdW."}}, "run_times": {"about": "Measured hours of all the calculations that this pair draws on, most of which other records share. A card is a GPU.", "programs": ["dft", "dft", "PET-MAD-S 1.6.0", "dft-python", "simple-dftd3 1.7"], "r²SCAN+rVV10": {"core_hours": 1221.05, "card_hours": 0.31}, "rev-vdW-DF2": {"core_hours": 168.75}, "optB88-vdW": {"core_hours": 147.97}, "HSE06-D3(BJ)": {"core_hours": 18.21, "card_hours": 0.05}, "ωB97M-V": {"core_hours": 41.06, "card_hours": 0.1}, "searches, and other runs": {"core_hours": 528.31, "card_hours": 0.18}}}